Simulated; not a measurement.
{"series": "Loss of NH2 from M(NH2)5 as a radical, in the gas", "what_changes": "the central atom, M", "about": "These values are gathered from the members' own records, and the series may have further members that aren't given here. A pair of members is compared in the methods that have both. The methods disagree on it if two put it in opposite orders, each by more than any stated margin, and it's otherwise too close to tell if one is within that margin. Signs are counted likewise. A percentage is null where the mean size is within the margin. Agreement between methods doesn't show that they're right.", "quantities": [{"quantity": "the reaction's enthalpy at 298 K, in kJ/mol", "methods_and_checks": ["Single points, in Gaussian bases, on PBE0-D3(BJ) structures, with shared vibrational and spin–orbit terms. CCSD(T) is in a triple-zeta basis, with MP2's correction to quadruple zeta. A member may never have been made. The check that follows covers only the members that are marked as within it. On 30 measured transition metals' bond enthalpies (nearly all to F, Cl or methyl, and none of them to Zr or Hf), ωB97M-V is off by a mean of 18 kJ/mol (4.8%), and passes the marks that were set beforehand."], "members": [{"member": "Nb(NH2)5", "ωB97M-V": 265.7, "PBE0-D3(BJ)": 261.8, "r²SCAN-D4": 274.0, "ωB97M(2)": 281.9, "CCSD(T)": 278.2}, {"member": "Ta(NH2)5", "ωB97M-V": 342.9, "PBE0-D3(BJ)": 335.8, "r²SCAN-D4": 342.5, "ωB97M(2)": 356.1, "CCSD(T)": 352.2}, {"member": "Mo(NH2)5", "ωB97M-V": 247.5, "PBE0-D3(BJ)": 258.4, "r²SCAN-D4": 279.9, "ωB97M(2)": 258.3, "CCSD(T)": 263.8}, {"member": "W(NH2)5", "note": "In ωB97M-V the triplet of W(NH2)4 is only 19 kJ/mol higher, which is too little to be sure of its spin.", "ωB97M-V": 333.5, "PBE0-D3(BJ)": 333.2, "r²SCAN-D4": 342.9, "ωB97M(2)": 335.3, "CCSD(T)": 336.5}], "agreement": {"margin": 4.0, "all methods": {"on_each_member's_sign": {"agree": 4, "disagree": 0}, "on_each_pair's_order": {"agree": 4, "disagree": 1, "too_close_to_tell": 1}}, "PBE0-D3(BJ) against ωB97M-V": {"on_each_member's_sign": {"agree": 4, "disagree": 0}, "on_each_pair's_order": {"agree": 4, "disagree": 0, "too_close_to_tell": 2}, "mean_difference": -0.1, "mean_absolute_difference_as_percent_of_the_mean_size": 1.9, "mean_absolute_difference_in_changes_between_members_as_percent_of_their_mean_size": 16.3}, "r²SCAN-D4 against ωB97M-V": {"on_each_member's_sign": {"agree": 4, "disagree": 0}, "on_each_pair's_order": {"agree": 4, "disagree": 1, "too_close_to_tell": 1}, "mean_difference": 12.4, "mean_absolute_difference_as_percent_of_the_mean_size": 4.2, "mean_absolute_difference_in_changes_between_members_as_percent_of_their_mean_size": 28.1}, "ωB97M(2) against ωB97M-V": {"on_each_member's_sign": {"agree": 4, "disagree": 0}, "on_each_pair's_order": {"agree": 6, "disagree": 0}, "mean_difference": 10.5, "mean_absolute_difference_as_percent_of_the_mean_size": 3.5, "mean_absolute_difference_in_changes_between_members_as_percent_of_their_mean_size": 12.9}, "CCSD(T) against ωB97M-V": {"on_each_member's_sign": {"agree": 4, "disagree": 0}, "on_each_pair's_order": {"agree": 6, "disagree": 0}, "mean_difference": 10.3, "mean_absolute_difference_as_percent_of_the_mean_size": 3.5, "mean_absolute_difference_in_changes_between_members_as_percent_of_their_mean_size": 12.2}}}, {"quantity": "the length of the bond that breaks, in Å", "methods_and_checks": ["Relaxed in PBE0-D3(BJ), in the DFT code. On 33 measured gas-phase bond lengths, PBE0-D3(BJ) is off by a mean of 0.009 Å (0.5%), and passes the marks that were set beforehand."], "members": [{"member": "Nb(NH2)5", "PBE0-D3(BJ)": 2.02}, {"member": "Ta(NH2)5", "PBE0-D3(BJ)": 2.024}, {"member": "Mo(NH2)5", "PBE0-D3(BJ)": 1.976}, {"member": "W(NH2)5", "PBE0-D3(BJ)": 1.983}]}]}